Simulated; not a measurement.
{"molecule": "SnHCl3", "what": "The cross section and rate for the ionisation of trichlorohydridotin by electrons, with its polarisability, in the gas", "formula": "HCl3Sn", "about": "Each species is calculated as one molecule in vacuum, in its lowest form found. Molecules are chosen to fill series, and some have never been made.", "series": ["The ions of MHCl3, in the gas", "The ions of SnCl3X, in the gas", "The ions of SnHX3, in the gas", "The ions of SnH₄₋ₙClₙ, in the gas", "The ions of SnHClₙ, in the gas"], "method": {"structure": "The lowest form found of the neutral, a singlet, from starts that the learned potential OrbMol-v2 proposed. It was relaxed in ωB97X-D3(BJ), in PySCF.", "cross_section": "The binary-encounter-Bethe (BEB) model of Kim and Rudd (Phys. Rev. A 50, 3954), a formula with no fitted constant, on the binding and kinetic energies of Hartree–Fock orbitals from PySCF 2.15.1. Those are in def2-TZVP. The level with the largest share (60%) of the orbital that ωB97X-D3(BJ)'s ion lacks is moved to ωB97M-V's vertical ionisation energy, as is any that lies above that, and the others keep Hartree–Fock's energies, which are often too deep. The rates depend strongly on those levels, so they're rougher than the peak. It's the total over all the ions that a collision gives, but leaves out excitation followed by autoionisation. Orbitals of like energies are listed together. Atoms beyond Ne have that basis uncontracted, and SBKJC core potentials, after Huo and Kim (Chem. Phys. Lett. 319, 576). Ionisation from those cores is left out.", "on_G₀W₀'s_levels": "The same sum, on ωB97X-D3(BJ)'s orbitals in that basis, with their binding energies from PySCF's G₀W₀ (density-fitted, by analytic continuation), and with no level moved. Each estimates a band of the photoelectron spectrum, without spin–orbit coupling, though beyond about 20 eV a real band often breaks up into satellites. Levels that DFT puts deeper than 40 eV only keep DFT's energies, and are marked so. A level's make-up is Löwdin's, in the free atoms' orbitals.", "dipole_and_polarisability": "ωB97M-V without its VV10 term, in PySCF, with all electrons in x2c-TZVPPall and diffuse functions. The polarisability is the electronic part alone, from the dipole in small static fields."}, "checks_against_measurements": ["On 13 measured peak cross sections of main-group molecules (etchants, CO2 and halides of Si, Ga, Ge and Sn), BEB on Hartree–Fock's levels is off by a mean of 1.54 Å² (20.6%), and it misses the limits that were set beforehand (20% in values, 50% in their differences, and 85% of those with the right sign). Its mean signed error is -9.8%, and its largest is 3.71 Å². Its differences between related molecules are 38% off, and 10 of the 11 that are clearly not zero have the right sign. On those 13, BEB on G₀W₀'s levels is off by 22.7%, and misses the limits too. On 7 more (alcohols, oxides of nitrogen and C2H2), which are too few to judge, the two are off by 12.5% and 20.6%, or 16.1% and 19.5% with a rough value for SiMe4.", "The rates, and the cross sections away from the peak, aren't checked.", "On 240 measured photoelectron bands up to 20 eV, of 50 small closed-shell molecules with no metal (matched in order), G₀W₀ is off by a mean of 0.24 eV (1.6%) and at most 1.0 eV, which passes the limit of 3% that was set beforehand. On 58 measured first bands of closed shells, many with heavy atoms, G₀W₀ is off by a mean of 0.15 eV (1.3%) and at most 0.5 eV, which passes the limit of 3% that was set beforehand. Radicals' aren't checked.", "On 16 measured polarisabilities (of hydrides, halides, three metallocenes and OsO4), ωB97M-V is off by a mean of 0.31 Å³ (3.6%), which passes the limit of 6% that was set beforehand, as do its trends. It had no case like this one, so this counts as unchecked."], "vertical_ionisation_energy_eV": {"ωB97M-V": 11.89, "PBE0-D3(BJ)": 11.37, "r²SCAN-D4": 11.07, "B2GP-PLYP-D3(BJ)": 11.79, "CCSD(T)": 11.94}, "Hartree–Fock_orbitals_[binding_eV,kinetic_eV,electrons]": [[12.7, 21.4, 2], [12.8, 24.0, 2, "moved to the ionisation energy"], [12.9, 23.7, 4], [13.3, 22.4, 4], [14.7, 20.6, 4], [14.9, 16.4, 2], [18.9, 13.7, 2], [29.6, 14.6, 4], [30.4, 13.0, 2]], "BEB_cross_section_Å²": {"12 eV": 0.0104, "15 eV": 1.18, "20 eV": 4.49, "30 eV": 8.79, "50 eV": 12.1, "70 eV": 12.6, "100 eV": 12.0, "200 eV": 9.22, "500 eV": 5.24, "1000 eV": 3.13}, "its_peak": {"eV": 68, "Å²": 12.6}, "BEB_rate_coefficient_for_Maxwellian_electrons_m³_per_s": {"kT = 2 eV": {"value": 1.6e-16, "with_the_methods'_highest_and_lowest_ionisation_energies": [1.6e-16, 1.8e-16]}, "kT = 3 eV": {"value": 1.8e-15, "with_the_methods'_highest_and_lowest_ionisation_energies": [1.8e-15, 2e-15]}, "kT = 5 eV": {"value": 1.5e-14, "with_the_methods'_highest_and_lowest_ionisation_energies": [1.5e-14, 1.5e-14]}, "kT = 10 eV": {"value": 8.5e-14, "with_the_methods'_highest_and_lowest_ionisation_energies": [8.5e-14, 8.8e-14]}}, "on_G₀W₀'s_levels": {"G₀W₀_levels_[binding_eV,kinetic_eV,electrons,make-up]": [[12.2, 23.5, 8, "94% Cl 3p"], [12.6, 22.5, 4, "99% Cl 3p"], [14.0, 20.6, 4, "83% Cl 3p"], [14.2, 16.2, 2, "46% Cl 3p, 27% Sn 5p"], [17.7, 13.7, 2, "35% Sn 5s, 35% Cl 3p"], [25.1, 14.7, 4, "89% Cl 3s"], [26.0, 12.8, 2, "81% Cl 3s"]], "BEB_cross_section_Å²": {"15 eV": 1.77, "20 eV": 5.4, "30 eV": 10.1, "50 eV": 13.5, "70 eV": 13.9, "100 eV": 13.2, "200 eV": 10.0, "500 eV": 5.64, "1000 eV": 3.36}, "its_peak": {"eV": 66, "Å²": 14.0}, "BEB_rate_coefficient_for_Maxwellian_electrons_m³_per_s": {"kT = 2 eV": 2.2e-16, "kT = 3 eV": 2.3e-15, "kT = 5 eV": 1.8e-14, "kT = 10 eV": 9.9e-14}, "agreement": "Its first level, at 12.07 eV, is 1% above ωB97M-V's vertical ionisation energy without its spin–orbit shift. Its peak is 11% above that on Hartree–Fock's levels, and its rate at kT = 3 eV is 29% above theirs."}, "in_ωB97M-V": {"dipole_moment_D": 1.96, "mean_polarisability_Å³": 11.8}, "atoms_in_ωB97X-D3(BJ)_Å": "Sn 0.000 0.000 0.000; H 0.400 -1.632 0.092; Cl 0.073 0.760 -2.158; Cl 1.441 1.286 1.229; Cl -2.112 0.391 0.794", "run_times": ["ωB97X-D3(BJ) relaxations of a neutral species, with its vibrations, and its single points in four functionals and with spin–orbit coupling, and its ions at that structure, its Hartree–Fock orbitals and its dipole in small fields, in PySCF (5 atoms): 352 s on 4 vCPUs (Intel Xeon).", "ωB97X-D3(BJ) single points of a neutral and its cation, with the neutral's Hartree–Fock orbitals and G0W0 levels, in PySCF (5 atoms): 96 s on 4 vCPUs (Intel Xeon)."]}